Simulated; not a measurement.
{"formula": "Ti2Mn2Ir2ZnAl", "space_group": "P-4m2", "property": "magnetic moments under pressure", "method": {"name": "r²SCAN, from cells of slightly less and more volume with the shape and atoms relaxed, at 0 K", "program": "dft", "known_error": "In our tests of r²SCAN on three strongly magnetic metals, the net moment's fall with pressure was within 12% of the measured one in two of them, but three times too small in YFe₂, and in 29 crystals whose d ln m/d ln V was 1 or more, another meta-GGA found no magnetic order in half, and typically differed by a factor of two in the rest."}, "notes": ["The values leave out spin–orbit coupling.", "The remaining notes are on the crystal's structure and ground state.", "r²SCAN can give a metal moments that are too large, or that the real one lacks, and can choose the wrong order."], "values": {"log_moment_slope_with_log_volume": 0.82, "hydrostatic_bulk_modulus_GPa": 165}, "structure": {"cell": {"a": 4.408, "c": 5.903}, "sites": [["Ti", "1a", 0, 0, 0], ["Ti", "1c", 0.5, 0.5, 0.5], ["Mn", "2g", 0, 0.5, 0.2431], ["Ir", "2g", 0, 0.5, 0.7433], ["Zn", "1b", 0.5, 0.5, 0], ["Al", "1d", 0, 0, 0.5]], "relaxed_in": "r²SCAN", "starting_structure": "a calculated one from the Open Quantum Materials Database"}, "ground_state": {"method": "r²SCAN", "program": "dft", "energy_above_hull_meV_per_atom": 27, "magnetic_order": "antiferromagnetic"}, "notes_on_the_results": {"notes": ["With 2% less and more volume (steps of 0.02 in ln V), and the shape and atoms relaxed, in the same magnetic order, the pressure changes by +3.43 and −3.17 GPa, which is a bulk modulus of 165 GPa. Each 1% of volume changes a by 0.33% and c by 0.34%.", "The integral of the spin density's size, which is 1.05 μB per atom, changes by −1.71% when squeezed and by +1.56% when stretched, so d ln m/d ln V is 0.82."]}, "run_times": {"this_property": ["r²SCAN relaxation in a fixed cell, 8 runs (16 atoms, 432 k-points, spin-polarised): from 34 s (1 step) to 2.3 min (3 steps) on 16 vCPUs, summing to 9.7 min."]}}